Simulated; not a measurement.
{"formula": "Y3Cu2Zn", "space_group": "P-3m1", "property": "optical response and colour of a metal", "method": {"name": "r²SCAN", "program": "dft", "known_error": "In our tests on 21 metals, its reflectance near 633 nm missed the measured one by 4 percentage points in the median, but by 19 to 28 in copper, TiN and AuAl₂, and in an earlier test by 38 in VN."}, "notes": ["The spectrum is that of independent particles, without local fields or spin–orbit coupling. The free electrons' damping isn't calculated, but taken as 0.1 eV. The transitions between bands are smeared by 0.1 eV, and their lifetimes, which would smooth peaks and dips, are left out.", "A reflectance is a flat surface's at normal incidence, and the colour is that of its mirror reflection in daylight. They and ε are means over polarisations. The film is free-standing and has that mean ε, and the sunlight is AM1.5G. The sphere is far smaller than the wavelength, and a value for a range is a mean over photon energy. The dip is the lowest clear local minimum from 390 to 750 nm, and its place is only rough.", "r²SCAN puts the filled d bands of Cu too high, so any transitions from them begin too low, in a true metal by some tenths of an eV.", "The lowest plasmon is taken as the first energy at which ε₁ rises through zero with an ε₂ under 2, or under 5 if that zero is sharp. The strongest peak of energy loss can lie far higher. Over 8 eV ε₁ often grazes zero, so the plasmon can be many eV wide, and another zero could have counted. Its energy hasn't been tested against measurement."], "caution": "The crystal's structure or ground state is in some doubt; see the notes after the results.", "structure": {"cell": {"a": 4.945, "c": 12.109}, "sites": [["Y", "2c", 0, 0, 0.2456], ["Y", "2d", "1/3", "2/3", 0.079], ["Y", "2d", "1/3", "2/3", 0.5829], ["Cu", "1a", 0, 0, 0], ["Cu", "1b", 0, 0, 0.5], ["Cu", "2d", "1/3", "2/3", 0.8284], ["Zn", "2d", "1/3", "2/3", 0.3296]], "relaxed_in": "r²SCAN", "starting_structure": "a calculated one from the Alexandria database"}, "values": {"unscreened_plasma_energy_of_free_electrons_eV": 4.05, "least_unscreened_plasma_energy_over_polarisations_eV": 3.94, "polarisation_of_plasmon_and_onset": "none, as they are those of the mean ε", "lowest_plasmon_eV": 12.23, "interband_onset_eV": null, "reflectance_percent": {"450 nm": 36, "550 nm": 42, "633 nm": 45, "650 nm": 46}, "permittivity_at_633_nm": {"ε1": -1.5, "ε2": 9.9}, "dip_in_reflectance": {"wavelength_nm": 430, "reflectance_percent": 35}, "interband_ε2": {"0.5 eV": 54, "0.75 eV": 44, "1 eV": 31, "1.25 eV": 16, "1.5 eV": 9.9, "2 eV": 9.7, "3 eV": 8.3, "5 eV": 7.2}, "plasmonic_quality_−ε1/ε2_at_633_nm": 0.15, "colour_CIELAB": {"L*": 71, "a*": 0, "b*": 7, "C*": 7}, "sunlight_absorbed_by_an_opaque_piece_percent": 43, "daylight_through_a_10_nm_film_percent": 42, "width_of_hyperbolic_range_eV": 0.0, "absorption_of_a_small_sphere_in_water_um2_per_um3": {"400 to 700 nm": 24, "700 to 1350 nm": 8.6}, "mean_interband_ε2_from_800_to_2500_nm": 30}, "ground_state": {"method": "r²SCAN", "program": "dft", "energy_above_hull_meV_per_atom": 19, "magnetic_order": "none"}, "notes_on_the_results": {"notes": ["The free electrons' plasma energy is 4.05 eV (4.1 across c and 3.9 along c). The mean ε₁ first rises through zero at 2.31 eV, but with an ε₂ of 9.5 that is too damped to count as a plasmon. The lowest zero that is sharp, or has little loss, is the plasmon at 12.23 eV.", "Up to 8 eV, the mean ε₂ of the transitions between bands has a local peak of 11 at 3.7 eV. It is already over 1 at 0.3 eV, the lowest energy that is looked at, so no onset is given. A clear window, in which it stays under 1 just above the plasmon, is looked for only where the plasmon lies under 5 eV.", "The absorption of a small sphere of it in water has no strong, clear peak between 0.5 and 5 eV, but rises to 74 μm² per μm³ by 5 eV. The sphere's plasmon needs ε₁ near −3.5 and a small ε₂.", "The remaining notes are on the crystal's structure and ground state.", "Another structure of this formula, one from Alexandria in space group P4/mmm, lies 5 meV per atom below the crystal."]}, "run_times": {"this_property": ["r²SCAN single point with independent-particle optics (12 atoms, 243 k-points, 187 bands, k·p interpolation between the k-points): 94 s on 4 vCPUs (AMD EPYC)."]}}